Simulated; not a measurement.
{"formula": "Cs2BiPaO6", "space_group": "Fm-3m", "property": "orbital make-up of the electronic states", "method": {"name": "r²SCAN, with Löwdin's projections of the states", "program": "our DFT code", "known_error": "In our tests on 61 crystals, our DFT code and VASP agreed within 0.05 eV on a centre and 1 point on a share nine times in ten, but another choice of orbitals often changes a share by 10 to 60% of itself, and typically moves a centre by 0.1 eV, or by 0.3 for an early metal's d and 0.7 for a metal's p."}, "notes": ["Our DFT code projects the states on free atoms' orbitals, made orthogonal by Löwdin's method, and our own script averages over energy, so counts and shares are approximate.", "A shell's centre is the mean energy of the middle 80% of its filled states, over all its element's atoms, and its marks are the means around their 10% and 90% points. Its count includes its share of the bonds, so a formally empty shell has one too.", "What a shell has below the lowest energy that is counted, as in the 2s bands of N, O and F, is left out, so its count can be short.", "Energies are from the valence-band top, and states are counted down to −12 eV, or −17 for Cs 5p and Bi 6s. A shell may have gaps between its marks, so its centre is a mean and needn't be a level. Weight in a distant band can pull a mark far out, and the centre too.", "In reality the 5f states of Pa are much changed by spin–orbit coupling and by correlation, which are left out, so their figures are only a rough guide.", "The shares of the highest filled and the lowest empty state are means over any states that are degenerate with them. Those within 0.3 eV can differ, since a flatter band nearby can outweigh that state.", "The rest of the states lies in shells that aren't named, such as most elements' outer s, or in no orbital, as between the atoms. Most metals' empty p shells aren't projected on, so their neighbours' counts and shares take in part of that weight.", "The empty d shell of Cs isn't projected on, so the other atoms' shares take in part of that weight.", "The d shell of Pa is wide enough to take in part of the neighbours' states, so its weight in the filled states can be too high.", "These states are calculated without spin–orbit coupling, which would split Bi 6p and Cs 5p.", "The remaining notes are on the crystal's structure and ground state.", "Few compounds of Pa have been made, so a missing competing phase is likelier than usual.", "Where empty 5f levels set the gap, that in r²SCAN can be far narrower than a hybrid functional's, and we haven't tested it against measurement.", "With spin–orbit coupling a gap in r²SCAN is usually too narrow, so it needn't be nearer the real one than the gap without."], "values": {"filled_shells": {"Cs 5p": {"electrons_per_atom": 5.9, "centre_eV": -5.64, "lower_mark_eV": -6.1, "upper_mark_eV": -3.0}, "Bi 6s": {"electrons_per_atom": 1.2, "centre_eV": -8.46, "lower_mark_eV": -11.8, "upper_mark_eV": -7.5}, "Bi 6p": {"electrons_per_atom": 1.2, "centre_eV": -3.63, "lower_mark_eV": -5.3, "upper_mark_eV": -2.1}, "Pa 6d": {"electrons_per_atom": 1.7, "centre_eV": -2.77, "lower_mark_eV": -6.0, "upper_mark_eV": -1.4}, "Pa 5f": {"electrons_per_atom": 1.5, "centre_eV": -1.48, "lower_mark_eV": -3.6, "upper_mark_eV": -0.9}, "O 2p": {"electrons_per_atom": 4.8, "centre_eV": -1.46, "lower_mark_eV": -4.2, "upper_mark_eV": -0.3}}, "shares_within_0.3_eV_of_the_valence_band_top_percent": {"O 2p": 93, "the rest": 7}, "shares_within_0.3_eV_of_the_conduction_band_bottom_percent": {"O 2p": 48, "Bi 6s": 26, "Pa 6d": 7, "Pa 5f": 7, "the rest": 11}, "shares_of_the_highest_filled_state_percent": {"O 2p": 90, "the rest": 9}, "shares_of_the_lowest_empty_state_percent": {"O 2p": 49, "Bi 6s": 29, "Pa 6d": 10, "the rest": 13}}, "structure": {"cell": {"a": 8.715}, "sites": [["Cs", "8c", 0.25, 0.25, 0.25], ["Bi", "4a", 0, 0, 0], ["Pa", "4b", 0.5, 0.5, 0.5], ["O", "24e", 0.2488, 0, 0]], "relaxed_in": "r²SCAN", "starting_structure": "a calculated one from the Alexandria database"}, "ground_state": {"method": "r²SCAN", "program": "our DFT code", "energy_above_hull_meV_per_atom": 26, "magnetic_order": "none"}, "notes_on_the_results": {"notes": ["The highest energy at which Cs 5p holds most of the states is −5.29 eV, and the next band begins 1.00 eV above that."]}, "run_times": {"this_property": ["Our DFT code, r²SCAN single point with density of states (10 atoms, 5×5×5 k-mesh, 11×11×11 k-mesh for the density of states): 6 s on 16 vCPUs (Intel Xeon)."]}}